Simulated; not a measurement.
{"formula": "CaRhGe3", "space_group": "Cmmm", "property": "Bader charges", "method": {"name": "r²SCAN, with Bader's analysis of the density", "program": "our DFT code", "known_error": "In our tests on over 100 crystals, our DFT code's and VASP's mean charges of an element differed by 0.01 e in the median, and by about 0.3 e at most, in perchlorates, where our DFT code's match a calculation with all the electrons."}, "notes": ["Sites are numbered by element in the order of the structure's list, and are given only where an element's atoms differ by 0.05 e or more.", "A Bader charge is not an oxidation state: in a salt it's usually smaller, and in an alloy it also counts how the atoms share the space.", "Our own script averages the atoms' charges, and gives any maximum of the density on a bond between two like atoms of a non-metal or metalloid to those atoms.", "Electrons between the atoms, as in an electride, count as an atom's unless the density has a maximum there."], "caution": "The crystal's structure or ground state is in some doubt; see the notes after the results.", "values": {"mean_charges_e": {"Ca": 1.42, "Rh": -0.94, "Ge": -0.16}, "charges_of_unlike_sites_e": {"Ge1": 0.04, "Ge2": 0.13, "Ge3": -0.65}, "mean_basin_volumes_Å3": {"Ca": 13.9, "Rh": 21.6, "Ge": 21.4}}, "structure": {"cell": {"a": 4.138, "b": 22.352, "c": 4.311}, "sites": [["Ca", "4i", 0, 0.1689, 0], ["Rh", "4j", 0, 0.3913, 0.5], ["Ge", "4i", 0, 0.445, 0], ["Ge", "4j", 0, 0.0548, 0.5], ["Ge", "4j", 0, 0.283, 0.5]], "relaxed_in": "r²SCAN", "starting_structure": "a calculated one from the Alexandria database"}, "ground_state": {"method": "r²SCAN", "program": "our DFT code", "energy_above_hull_meV_per_atom": 73, "magnetic_order": "none"}, "notes_on_the_results": {"notes": ["The remaining notes are on the crystal's structure and ground state.", "Another structure of this formula, one built by analogy with a form of BaRhGe₃, in space group I4mm, lies 36 meV per atom below the crystal."]}, "run_times": {"this_property": ["Our DFT code, r²SCAN single point with Bader charges (10 atoms, 480 k-points): 59 s on 4 vCPUs (Intel Xeon)."]}}